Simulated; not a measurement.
{"formula": "ZnCoCr4O8", "space_group": "F-43m", "property": "surface energy and band edges", "of": {"face": "(3 1 1)", "terminations": ["3 O, with O at 0.18 Å beneath it as cut", "Cr, with 3 O at 0.55 Å, O at 0.77 Å and Zn at 0.94 Å beneath it as cut"]}, "method": {"name": "r²SCAN+U (U = 2.3 eV on Co and 1 eV on Cr) on a slab", "program": "dft"}, "notes": ["The cut breaks 15.5 Cr–O (1.99 to 2.00 Å), 1.7 Co–O (1.97 Å) and 1.7 Zn–O (1.97 Å) bonds per nm², for the two new faces together.", "The slab's two sides differ, so its energy and stress are their means, and any pair of numbers is in the order of the terminations.", "With a U, the d or f electrons at a face may have several states, and no other was sought.", "The slab is bare and stoichiometric. A learned potential (PET-OMat) chose its cut.", "The remaining notes are on the crystal's structure and ground state.", "In our tests on oxides, the gap in r²SCAN with a U missed measured ones by 0.5 eV on average, and was about as often too wide as too narrow.", "r²SCAN+U can choose the wrong magnetic order, or give one to a crystal that really has none."], "caution": "Some of these results are doubtful; see the notes after them.", "structure": {"cell": {"a": 8.339}, "sites": [["Zn", "4a", 0, 0, 0], ["Co", "4c", 0.25, 0.25, 0.25], ["Cr", "16e", 0.625, 0.625, 0.625], ["O", "16e", 0.3867, 0.3867, 0.3867], ["O", "16e", 0.8639, 0.8639, 0.8639]], "relaxed_in": "r²SCAN+U (U = 2.3 eV on Co and 1 eV on Cr)", "starting_structure": "a calculated one from the Materials Project", "slab": {"atoms": 112, "thickness_A": 20.0, "surface_cell": {"a": 5.92, "b": 10.23, "gamma": 73.2}}}, "values": {"mean_surface_energy_J_per_m2": null, "ionisation_energy_eV": null, "electron_affinity_eV": null}, "ground_state": {"method": "r²SCAN+U", "program": "dft", "energy_above_hull_meV_per_atom": 1, "magnetic_order": "antiferromagnetic", "kind_of_order_is_decided_in_this_method": false}, "notes_on_the_results": {"notes": ["Those differ slightly, which adds to the error of any difference between the runs, and can by itself fail a check.", "As cut, the slab has an electric field inside, from a polar cut or from charge that passes between its sides, and it wasn't relaxed. Another termination of this face needn't have one. Such a field tilts a slab's levels, and makes its energy depend on its thickness. So its figures are unreliable, and none is given as a value.", "The remaining notes are on the crystal's structure and ground state.", "The magnetic order is undecided, since the lowest states are too close to rank with confidence.", "The gap depends on the order: in r²SCAN+U and on the same k-points, another state, with a net moment of 3.0 μB per formula unit, has a gap that is 0.35 eV narrower.", "In its magnetic order, a distortion strains the crystal by up to 0.5% and shifts atoms by up to 0.02 Å, which is averaged out in the structure that is given."], "on_the_method": {"known_error": "None applies, since it gives no value."}}, "run_times": {"this_property": ["The learned potential PET-OMat, first guess at the structure, which DFT may not use (28 atoms): 9 s on 4 vCPUs (AMD EPYC).", "The learned potential PET-OMat, screening and relaxations of candidate slabs, 8 runs: from 11 s (at most 96 atoms) to 3.6 min (at most 200 atoms, 3 faces) on 16 vCPUs, summing to 13 min.", "r²SCAN+U single point, 31 runs (spin-polarised): from 12 s (28 atoms, 48 k-points) to 13 min (168 atoms, 9 k-points, cell with vacuum) on 16 vCPUs, summing to 2.0 h.", "r²SCAN+U single point, 10 runs (spin-polarised, cell with vacuum): from 22 min (112 atoms, 60 k-points) to 3.2 h (252 atoms, 24 k-points) on 32 vCPUs, summing to 9.1 h.", "r²SCAN+U relaxation in a fixed cell, 9 runs (spin-polarised): from 49 s (28 atoms, 48 k-points, 5 steps) to 25 min (84 atoms, 6 k-points, cell with vacuum, 22 steps) on 16 vCPUs, summing to 88 min.", "r²SCAN+U relaxation in a fixed cell, 2 runs (168 atoms, 9 k-points, spin-polarised, cell with vacuum, 7 steps): 13 to 22 min each on 32 vCPUs.", "r²SCAN+U single point with band energies, 4 runs (spin-polarised, cell with vacuum): from 8.1 min (140 atoms, 8 k-points, bands at 22 k-points) to 25 min (168 atoms, 9 k-points, bands at 14 k-points) on 16 vCPUs, summing to 63 min.", "r²SCAN+U single point with band energies (28 atoms, 24 k-points, bands at 1 k-point, spin-polarised): 54 s on 4 vCPUs (Intel Xeon).", "HSE06 single point with band energies (28 atoms, 24 k-points, bands at 2 k-points, spin-polarised): 60 s on 16 vCPUs (AMD EPYC).", "HSE06 single point, 4 runs (spin-polarised, cell with vacuum): from 2.6 h (84 atoms, 6 k-points) to 14 h (112 atoms, 4 k-points) on 32 vCPUs, summing to 29 h.", "HSE06 single point, with its SCF unconverged, 3 runs (spin-polarised, cell with vacuum): from 14 min (84 atoms, 6 k-points) to 48 min (112 atoms, 4 k-points) on 32 vCPUs, summing to 1.7 h.", "r²SCAN+U single point, with its SCF unconverged (84 atoms, 16 k-points, spin-polarised, cell with vacuum): 2.5 h on 16 vCPUs (AMD EPYC).", "r²SCAN+U single point, with its SCF unconverged (84 atoms, 100 k-points, spin-polarised, cell with vacuum): 15 h on 32 vCPUs (Intel Xeon).", "r²SCAN+U single point, out of memory (84 atoms, 16 k-points, spin-polarised, cell with vacuum): 10 s on 16 vCPUs (Intel Xeon).", "r²SCAN+U single point, out of memory (84 atoms, 100 k-points, spin-polarised, cell with vacuum): 19 s on 32 vCPUs (Intel Xeon).", "r²SCAN+U single point (84 atoms, 16 k-points, spin-polarised, cell with vacuum): 87 min on 16 vCPUs (Intel Xeon).", "r²SCAN+U single point (84 atoms, 100 k-points, spin-polarised, cell with vacuum): 3.6 h on 32 vCPUs (Intel Xeon).", "r²SCAN+U single point, unfinished (252 atoms, 24 k-points, spin-polarised, cell with vacuum): 2.6 h on 32 vCPUs (AMD EPYC).", "Together these used 2116 vCPU-hours.", "These runs were for 12 cuts of its faces together."]}}